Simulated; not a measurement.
{"material": "amorphous SiO₂/largely crystalline HfO₂ with an oxide layer of 50% Ce and 50% Ga", "family": "dipole layers between amorphous silica and largely crystalline hafnia", "design": {"dopant": "Ce", "codopant": "Ga", "share": 50}, "added_cations_1e14_per_cm2": {"Ce": 3.63, "Ga": 3.63}, "method": "Learned potentials made this structure. NEP89 quenched the two films, and PET-MAD relaxed them, and then, with every mass set to 25 u, melted the middle of the stack at 5000 K, held it at 3200 K for 4.5 ps, cooled it to 1400 K in 9 ps and then to 100 K, and relaxed it. r²SCAN at 500 eV (PAW, Γ point, dipole correction) then relaxed it for up to 12 steps, towards 0.12 eV/Å. Atoms tagged 0 stayed where the potentials put them, and those tagged 2 moved as one body. The undoped stacks' and crystalline oxides' values were calculated beforehand in the DFT code, with the same PAW files. A threshold shift is the vacuum step of a blank, which is the same stack with a layer of HfO₂, less this stack's.", "check_against_measurements": "This method missed its check: for six elements, differences between mean shifts were 0.32 V off, where 0.25 was allowed and predicting no change gives 0.44. That supports a large change's direction, and not its size. The other quantities are unchecked. No measured shift was compared for Ce. No measured shift was compared for Ga.", "limits": "There is no silicon channel, gate metal or fixed charge, and the layer was put at the interface by hand. The potentials have no explicit long-range electrostatics. PET-MAD's energies favour large dipoles more than r²SCAN's do, so it probably exaggerates differences between layers. The slab's free faces can set its gap. The melt's height is fixed by an assumed volume for each oxide, which the added thickness mostly repeats.", "note": "This is one small glass. Its step scatters from glass to glass by 0.6 to 1.2 V, depending on the layer, so only the mean of many is a prediction. A state's shares are as the DFT code divides it among the atoms, and another division would give other shares.", "zero_of_the_shifts": "The blank only adds HfO₂ to HfO₂, which should shift nothing, yet its vacuum step lies 0.26 ± 0.05 V from that of the stack with no layer, for an unknown cause. So the zero of these shifts is unsure by about that much, and those from the blank were mostly more negative than the measured ones. This layer's mean shift is negative from the blank and positive from the stack with no layer, so the calculation doesn't show which way it moves a threshold.", "threshold_shift_of_all_cells_V": {"mean": -0.253, "standard_error": 0.059, "cells": 126, "mean_from_the_stack_with_no_layer": 0.024}, "r2SCAN": {"vacuum_step_hafnia_less_silica_eV": -1.403, "slab_gap_eV": 1.339, "highest_filled_state_shares": {"Si": 0.0, "O": 0.94, "Hf": 0.04, "Ce": 0.01, "Ga": 0.01}, "lowest_empty_state_shares": {"Si": 0.0, "O": 0.04, "Hf": 0.0, "Ce": 0.95, "Ga": 0.0}, "threshold_shift_V": 0.242, "largest_force_left_eV_per_angstrom": 0.108, "dopants": {"Ce": {"effective_coordination_number": 5.6, "oxygen_bond_angstrom": 2.268, "share_of_its_oxygens_on_Si": 0.43, "share_of_its_oxygens_on_Hf": 0.43}, "Ga": {"effective_coordination_number": 4.1, "oxygen_bond_angstrom": 1.848, "share_of_its_oxygens_on_Si": 0.36, "share_of_its_oxygens_on_Hf": 0.43}}, "Si_O_Si_bridges": 41, "oxygens_on_one_Si": 14, "O_O_bonds": 0}, "structure_from_the_learned_potentials": {"cell_angstrom": [10.5, 10.5, 30.0], "elements": "Si Si O O Si O Si O Si Si O O O O O O Si O O Si O O Si O O O O O Si O O O O Si O O Si Si O O Si O Si Si O O Si Si O O O O O O Si O O O O O O O Si O O Si O Si Si O O Si O O O O O O Hf O Hf O O O Hf O O O O O O O Hf O O Hf O O O Hf O Hf Hf Hf Hf O Hf O Hf Hf O Hf O O O O O Hf O O Hf Hf O O Hf Hf O O O O O O O O O Hf Hf O O O Hf O Hf Hf O Ce O Ga O O Ce O O O O O O O Ga O Ce O Ga Ga O Ce", "tags": "0101000011100001110111100100111111100110000111000101011000111001111011102221111221112111112212221111212212212112212121122121211112111222112111121111111111111111111111", "positions_angstrom": [[4.026, 0.804, 6.456], [2.167, 6.502, 11.019], [7.85, 9.579, 5.61], [8.031, 6.732, 9.931], [6.425, 9.243, 6.368], [7.815, 1.216, 8.824], [9.622, 6.257, 6.285], [5.628, 2.714, 9.103], [4.892, 7.714, 11.376], [3.016, 2.329, 11.093], [1.602, 5.47, 12.131], [0.784, 2.546, 5.765], [5.471, 4.987, 5.816], [0.204, 5.222, 5.585], [9.85, 6.064, 7.904], [5.672, 7.758, 9.926], [7.024, 2.247, 9.832], [1.864, 9.783, 9.693], [6.724, 6.075, 7.877], [6.517, 6.458, 9.42], [1.617, 6.184, 9.526], [3.735, 3.682, 10.557], [2.12, 4.265, 13.128], [9.876, 7.841, 5.938], [8.093, 5.905, 5.776], [4.278, 9.136, 11.812], [2.8, 4.302, 5.704], [1.184, 4.244, 7.778], [6.003, 6.624, 17.624], [9.472, 2.454, 11.781], [1.631, 7.921, 11.586], [2.167, 1.831, 9.796], [9.043, 4.972, 12.245], [4.782, 4.053, 9.39], [5.73, 5.189, 10.009], [3.598, 0.368, 7.989], [8.024, 10.09, 8.733], [0.888, 9.064, 10.736], [6.856, 1.449, 11.221], [4.524, 2.376, 6.3], [1.084, 0.961, 6.068], [5.212, 10.276, 5.984], [9.383, 9.387, 6.18], [8.788, 7.983, 10.572], [2.55, 3.076, 20.168], [3.887, 1.132, 11.708], [1.238, 4.073, 6.166], [2.177, 0.593, 8.778], [4.113, 4.438, 7.957], [10.313, 4.424, 10.002], [6.049, 7.687, 5.969], [3.743, 6.601, 11.103], [2.629, 0.649, 5.588], [8.108, 9.47, 10.241], [9.184, 3.88, 11.044], [6.734, 9.429, 7.97], [9.28, 9.691, 7.785], [1.032, 0.646, 7.656], [7.902, 3.593, 10.069], [2.126, 2.864, 12.323], [10.25, 8.226, 9.941], [10.432, 10.447, 5.487], [4.257, 4.004, 6.4], [2.647, 8.272, 18.15], [0.806, 4.148, 14.042], [0.781, 10.018, 13.52], [0.25, 10.047, 11.883], [0.467, 5.274, 8.798], [3.897, 10.392, 12.79], [0.145, 1.773, 18.784], [2.381, 10.178, 13.392], [6.55, 6.152, 6.283], [5.454, 9.83, 23.701], [7.92, 8.41, 22.359], [2.904, 9.953, 23.814], [5.599, 8.041, 18.394], [7.022, 4.034, 16.27], [0.181, 4.672, 21.719], [1.544, 3.046, 18.089], [10.427, 9.981, 23.858], [9.756, 1.407, 23.505], [7.532, 1.529, 14.305], [10.32, 9.911, 19.858], [5.221, 6.43, 16.223], [9.523, 4.744, 23.372], [7.926, 4.058, 18.624], [0.199, 8.684, 14.23], [2.578, 10.056, 20.178], [5.292, 5.122, 21.621], [0.15, 8.351, 21.843], [3.015, 6.611, 23.742], [7.944, 4.558, 22.188], [6.701, 10.065, 18.156], [0.519, 3.07, 23.651], [8.389, 6.436, 23.832], [6.675, 10.015, 22.132], [10.131, 6.185, 15.957], [7.126, 9.415, 16.197], [0.659, 6.654, 20.229], [8.828, 4.886, 16.927], [5.484, 1.354, 21.896], [3.987, 8.525, 19.714], [4.159, 8.293, 23.253], [1.849, 3.066, 22.126], [6.191, 2.816, 17.685], [2.672, 8.32, 21.839], [1.56, 10.016, 22.208], [6.208, 4.241, 13.788], [4.211, 1.107, 23.505], [9.062, 1.095, 19.867], [7.637, 6.504, 17.321], [9.581, 8.086, 23.41], [0.329, 6.496, 23.714], [5.526, 5.43, 18.65], [2.749, 4.858, 21.898], [8.876, 2.755, 20.857], [5.736, 1.797, 24.513], [4.104, 4.708, 19.818], [8.314, 8.832, 18.364], [8.606, 3.016, 24.214], [6.885, 6.385, 22.315], [3.767, 1.316, 19.978], [7.994, 0.926, 22.784], [2.664, 4.813, 18.231], [4.278, 4.994, 23.407], [4.942, 4.721, 15.214], [10.364, 10.096, 16.645], [7.542, 10.193, 20.323], [8.306, 6.484, 20.547], [3.435, 3.071, 23.576], [3.278, 6.594, 19.98], [0.036, 7.768, 18.081], [2.787, 1.382, 18.233], [5.507, 6.823, 23.689], [2.689, 1.202, 21.984], [1.642, 6.52, 22.144], [9.108, 4.577, 20.119], [5.281, 8.381, 21.489], [5.967, 4.349, 24.193], [5.906, 1.013, 16.767], [1.642, 6.537, 18.539], [9.201, 3.621, 15.234], [9.504, 8.073, 19.808], [6.796, 2.864, 23.274], [0.019, 0.904, 14.007], [8.45, 0.672, 12.423], [7.702, 1.371, 18.42], [7.504, 3.317, 14.546], [4.593, 3.405, 16.592], [8.171, 6.939, 14.554], [1.232, 10.197, 18.092], [5.053, 2.854, 19.417], [5.862, 7.159, 12.522], [4.992, 10.34, 19.32], [10.44, 4.694, 18.418], [1.209, 2.546, 16.288], [0.273, 1.188, 21.844], [4.85, 0.106, 14.035], [6.358, 0.214, 15.04], [3.385, 4.702, 13.971], [9.091, 8.365, 16.272], [7.404, 9.66, 13.552], [0.2, 2.563, 14.812], [7.303, 7.87, 13.263], [8.857, 7.817, 12.154], [10.019, 6.178, 13.719]]}, "structure_after_r2SCAN": {"cell_angstrom": [10.5, 10.5, 30.0], "elements": "Si Si O O Si O Si O Si Si O O O O O O Si O O Si O O Si O O O O O Si O O O O Si O O Si Si O O Si O Si Si O O Si Si O O O O O O Si O O O O O O O Si O O Si O Si Si O O Si O O O O O O Hf O Hf O O O Hf O O O O O O O Hf O O Hf O O O Hf O Hf Hf Hf Hf O Hf O Hf Hf O Hf O O O O O Hf O O Hf Hf O O Hf Hf O O O O O O O O O Hf Hf O O O Hf O Hf Hf O Ce O Ga O O Ce O O O O O O O Ga O Ce O Ga Ga O Ce", "tags": "0101000011100001110111100100111111100110000111000101011000111001111011102221111221112111112212221111212212212112212121122121211112111222112111121111111111111111111111", "positions_angstrom": [[4.026, 0.804, 6.456], [2.145, 6.509, 11.006], [7.85, 9.579, 5.61], [7.993, 6.751, 9.926], [6.425, 9.243, 6.368], [7.815, 1.216, 8.824], [9.622, 6.257, 6.285], [5.628, 2.714, 9.103], [4.864, 7.702, 11.375], [2.999, 2.325, 11.092], [1.556, 5.477, 12.106], [0.784, 2.546, 5.765], [5.471, 4.987, 5.816], [0.204, 5.222, 5.585], [9.85, 6.064, 7.904], [5.625, 7.76, 9.914], [7.02, 2.253, 9.814], [1.855, 9.78, 9.69], [6.724, 6.075, 7.877], [6.484, 6.463, 9.413], [1.614, 6.192, 9.512], [3.738, 3.664, 10.562], [2.079, 4.278, 13.102], [9.876, 7.841, 5.938], [8.093, 5.905, 5.776], [4.249, 9.112, 11.842], [2.8, 4.302, 5.704], [1.184, 4.244, 7.778], [5.993, 6.618, 17.568], [9.458, 2.457, 11.772], [1.592, 7.919, 11.573], [2.151, 1.834, 9.794], [9.006, 4.972, 12.219], [4.776, 4.047, 9.388], [5.714, 5.189, 10.011], [3.598, 0.368, 7.989], [8.024, 10.09, 8.733], [0.861, 9.059, 10.708], [6.837, 1.464, 11.208], [4.524, 2.376, 6.3], [1.084, 0.961, 6.068], [5.212, 10.276, 5.984], [9.383, 9.387, 6.18], [8.769, 7.988, 10.559], [2.506, 3.09, 20.1], [3.842, 1.109, 11.708], [1.238, 4.073, 6.166], [2.177, 0.593, 8.778], [4.113, 4.438, 7.957], [10.319, 4.421, 10.003], [6.049, 7.687, 5.969], [3.716, 6.591, 11.114], [2.629, 0.649, 5.588], [8.094, 9.478, 10.244], [9.174, 3.875, 11.022], [6.734, 9.429, 7.97], [9.28, 9.691, 7.785], [1.032, 0.646, 7.656], [7.903, 3.595, 10.04], [2.11, 2.872, 12.319], [10.228, 8.215, 9.915], [10.432, 10.447, 5.487], [4.257, 4.004, 6.4], [2.62, 8.292, 18.075], [0.756, 4.164, 14.007], [0.715, 10.016, 13.477], [0.196, 10.042, 11.845], [0.467, 5.274, 8.798], [3.841, 10.376, 12.792], [0.117, 1.774, 18.746], [2.317, 10.151, 13.378], [6.55, 6.152, 6.283], [5.389, 9.841, 23.627], [7.854, 8.422, 22.284], [2.839, 9.965, 23.74], [5.579, 8.031, 18.341], [6.972, 4.055, 16.206], [0.116, 4.695, 21.646], [1.494, 3.051, 18.023], [10.362, 9.992, 23.783], [9.69, 1.418, 23.43], [7.482, 1.514, 14.28], [10.274, 9.908, 19.816], [5.215, 6.433, 16.164], [9.457, 4.755, 23.297], [7.893, 4.028, 18.556], [0.126, 8.685, 14.188], [2.535, 10.067, 20.108], [5.236, 5.109, 21.551], [0.089, 8.333, 21.774], [2.95, 6.622, 23.668], [7.878, 4.57, 22.113], [6.659, 10.065, 18.111], [0.454, 3.081, 23.576], [8.323, 6.448, 23.758], [6.61, 10.026, 22.057], [10.099, 6.178, 15.904], [7.084, 9.389, 16.154], [0.651, 6.662, 20.143], [8.795, 4.87, 16.877], [5.418, 1.366, 21.821], [3.946, 8.529, 19.627], [4.093, 8.304, 23.178], [1.783, 3.077, 22.051], [6.144, 2.804, 17.609], [2.606, 8.331, 21.764], [1.495, 10.028, 22.134], [6.142, 4.185, 13.707], [4.145, 1.118, 23.431], [9.021, 1.097, 19.796], [7.628, 6.495, 17.299], [9.516, 8.097, 23.335], [0.263, 6.508, 23.639], [5.507, 5.424, 18.586], [2.684, 4.869, 21.823], [8.81, 2.747, 20.81], [5.671, 1.808, 24.439], [4.068, 4.713, 19.727], [8.28, 8.832, 18.328], [8.541, 3.028, 24.139], [6.819, 6.396, 22.24], [3.718, 1.326, 19.907], [7.929, 0.938, 22.709], [2.631, 4.811, 18.142], [4.213, 5.005, 23.332], [4.92, 4.725, 15.148], [10.319, 10.122, 16.61], [7.462, 10.231, 20.25], [8.274, 6.491, 20.485], [3.37, 3.082, 23.501], [3.251, 6.598, 19.89], [0.02, 7.787, 18.009], [2.735, 1.391, 18.169], [5.442, 6.834, 23.614], [2.623, 1.213, 21.909], [1.577, 6.532, 22.07], [9.035, 4.565, 20.068], [5.216, 8.392, 21.417], [5.902, 4.361, 24.118], [5.844, 0.985, 16.727], [1.616, 6.539, 18.449], [9.149, 3.603, 15.192], [9.492, 8.06, 19.736], [6.731, 2.875, 23.199], [-0.036, 0.9, 13.967], [8.395, 0.671, 12.398], [7.692, 1.365, 18.32], [7.455, 3.306, 14.492], [4.556, 3.394, 16.503], [8.147, 6.928, 14.527], [1.202, 10.193, 18.045], [5.007, 2.854, 19.33], [5.844, 7.126, 12.502], [4.934, 10.348, 19.241], [10.397, 4.698, 18.372], [1.15, 2.561, 16.229], [0.211, 1.202, 21.77], [4.757, 0.116, 14.061], [6.312, 0.185, 14.995], [3.325, 4.755, 13.952], [9.056, 8.376, 16.231], [7.306, 9.647, 13.506], [0.143, 2.566, 14.758], [7.279, 7.857, 13.234], [8.844, 7.822, 12.14], [10.001, 6.182, 13.678]]}, "run_times": ["melt and quench of 2 cells with the learned potential PET-MAD, 64 runs (166 atoms): 2,570 to 5,156 s each on 4 vCPUs (AMD EPYC, Intel Xeon).", "r²SCAN relaxation, 128 runs (166 atoms): 388 to 4,850 s each on 16 vCPUs (AMD EPYC, Intel Xeon).", "HSE06 single point, 4 runs (166 atoms): 879 to 1,239 s each on 16 vCPUs (AMD EPYC, Intel Xeon)."]}